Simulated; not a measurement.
{"formula": "Th2S5", "space_group": "Pbcn", "property": "point defect", "of": {"defect": "As on S's site", "site": ["S", "8d", 0.0978, 0.3986, 0.1506]}, "method": {"name": "HSE06 supercell at one k-point, with the atoms held where r²SCAN left them after a search in PBEsol, and corrected for its size", "program": "VASP 6.6.1, with our DFT code for the band gap and the permittivities, and pydefect 0.10.1 for the correction"}, "notes": ["Only the nearest neighbours are listed, so longer bonds may be left out.", "The remaining notes are on the crystal's structure and ground state.", "The gap in r²SCAN is typically 20 to 30% too narrow, by our tests."], "caution": "Some of these results are doubtful; see the notes after them.", "values": {"host_band_gap_eV": 2.74, "stable_charges": [3, 0, -1], "further_charges_may_be_stable": true, "transition_levels": [{"charges": "+3/0", "above_valence_band_eV": 0.54, "below_conduction_band_eV": 2.2}, {"charges": "0/-1", "above_valence_band_eV": 0.65, "below_conduction_band_eV": 2.09}]}, "structure": {"cell": {"a": 7.646, "b": 10.226, "c": 7.686}, "sites": [["Th", "8d", 0.2325, 0.1461, 0.0203], ["S", "4c", 0, 0.7517, 0.25], ["S", "8d", 0.0978, 0.3986, 0.1506], ["S", "8d", 0.1381, 0.1082, 0.389]], "relaxed_in": "r²SCAN", "starting_structure": "a calculated one from the Materials Project"}, "ground_state": {"method": "r²SCAN", "program": "our DFT code", "energy_above_hull_meV_per_atom": 0, "magnetic_order": "none"}, "notes_on_the_results": {"notes": ["Charges from +3 to −1 were calculated, in a supercell of 56 atoms whose images lie 10.8 Å apart. There, at one mean-value k-point, away from Γ, VASP relaxed 19 defect structures with PBEsol, and then, with r²SCAN, the best at each charge that the defect held. A relaxation stops, often at its first step in the second functional, once it is predicted to gain under 4 meV more in the first or 8 meV in the second, and that gain is counted. One that runs out of steps may have up to 50 meV left. The size correction (after Kumagai and Oba) uses a static permittivity of 18 to 33 by axis. Of three sites it is on the one that is lowest at a charge of −1, by 0.19 and 1.26 eV in PBEsol. Its other charges were started only there, and on another site its levels may differ.", "VASP then ran HSE06 on six of the defect's structures and on the perfect cell, with the atoms held. Those are the states that were stable in r²SCAN or might become so, and the hybrid hasn't tested any other charge. The valence-band top is the perfect cell's highest level, moved by r²SCAN's step from its k-point to the true top, and the gap of 2.7 eV is HSE06's by our DFT code. These values leave out spin–orbit coupling, which widens the ground state's gap by 0.02 eV.", "As the Fermi level rises through the gap, the defect's charge goes from +3 to 0, then −1. (+3/0) lies 0.54 eV above the valence-band top and 2.20 eV below the conduction-band bottom. It takes more than one electron at once (negative U), and there the charge +2 lies 0.17 eV higher and +1 lies 0.06 eV higher. (0/−1) lies 0.65 eV above the valence-band top and 2.09 eV below the conduction-band bottom.", "Counting from the valence-band top, the study from r²SCAN's energies, in the same gap, has (+3/0) at 0.47 eV; (0/−1) at 0.61 eV.", "At a charge of −1, it has 2 S at 2.33 to 2.65 Å, where S had 1 S at 2.14 Å. At a charge of 0, with one unpaired electron and 45% of the atoms' spin on one As, it has 2 S at 2.32 to 2.62 Å, where S had 1 S at 2.14 Å. At a charge of +3, it has 2 S at 2.28 Å, where S had 1 S at 2.14 Å, and lies 0.5 Å off the site, and one S atom has moved 0.7 Å towards the defect's site.", "Much of the conduction-band bottom lies on Th, whose 5f levels r²SCAN misplaces, so the defect's levels are less sure than usual.", "HSE06 often makes so wide a gap too narrow, by a few tenths of an eV or, in the widest, by over 2 eV, so levels may lie further from one edge or both than is given, and one just inside the true gap may be missed."], "on_the_method": {"known_error": "Only two deep acceptors' levels were checked, which were 0.06 and 0.13 eV deeper than measured."}}, "run_times": {"this_property": ["Our DFT code, r²SCAN single point (28 atoms, 3×3×3 k-mesh): 25 s on 4 vCPUs (Intel Xeon).", "Our DFT code, HSE06 single point with band energies (28 atoms, 3×3×3 k-mesh, bands at 5 k-points): 3.5 min on 32 vCPUs (AMD EPYC).", "Our DFT code, r²SCAN single point with band energies (28 atoms, 32 k-points, bands at 4 k-points): 40 s on 4 vCPUs (Intel Xeon).", "Our DFT code, r²SCAN DFPT Γ-point phonons, permittivity and Born charges with their ground state (28 atoms, 36 k-points, 100-point k-mesh for the density and further k-points of its own for the field's response): 7.6 min on 16 vCPUs (Intel Xeon).", "pydefect, finite-size charge corrections, 40 runs: 2 to 4 s each on 4 vCPUs, summing to 91 s.", "Its runs, timed or not, include those on the perfect crystal, and the semilocal search for the defect's structures."]}}